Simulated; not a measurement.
{"formula": "CsMgVBr6", "space_group": "C2", "property": "electric field gradients and quadrupole couplings", "method": {"name": "r²SCAN+U+rVV10 (U = 1 eV on V)", "program": "dft", "known_error": "In our tests on 74 crystals, none a known magnet or with a U, 83 quadrupole couplings lay typically 10% from the measured ones, but small ones can be far off, and in four salts with nearly degenerate d orbitals Fe's Mössbauer splittings were mostly 1.6 to 3 times too large."}, "notes": ["The gradients are for atoms at rest. Vzz is the tensor's principal value of largest size. A coupling is the size of eQVzz/h, for the isotope's tabulated quadrupole moment Q (Stone, IAEA, INDC(NDS)-0833, 2021). A site's number counts its element's sites in the structure's order.", "The gradients are those of the magnetic state, whose order, uneven filling of the orbitals or slight distortion can give a site a gradient or an asymmetry that the structure's symmetry forbids. Where it makes a site's atoms differ, the largest is given. An NQR line leaves out the hyperfine field of that order, which would split it.", "The remaining notes are on the crystal's structure and ground state.", "The crystal's structure is within 0.1 Å of space group P312.", "In our tests on five chlorides and bromides, the gap in r²SCAN with a U was up to 1.5 eV too narrow.", "r²SCAN+U+rVV10 can choose the wrong magnetic order, or give one to a crystal that really has none.", "With a U, an order of the d orbitals can distort a crystal far more than it really does."], "caution": "Some of these results are doubtful; see the notes after them.", "values": {"sites": {"Cs": {"Vzz_1e21_V_per_m2": -6.83, "asymmetry": 0.03, "isotope": "133Cs", "quadrupole_coupling_size_MHz": 0.567, "highest_NQR_line_MHz": 0.121}, "Mg": {"Vzz_1e21_V_per_m2": 0.138, "asymmetry": 0.57, "isotope": "25Mg", "quadrupole_coupling_size_MHz": 0.664, "highest_NQR_line_MHz": 0.189}, "V": {"Vzz_1e21_V_per_m2": 6.73, "asymmetry": 0.68, "isotope": "51V", "quadrupole_coupling_size_MHz": 8.46, "highest_NQR_line_MHz": 1.72}, "Br1": {"Vzz_1e21_V_per_m2": 17.6, "asymmetry": 0.91, "Vzz_axis": "towards a neighbouring V", "isotope": "79Br", "quadrupole_coupling_size_MHz": 131, "highest_NQR_line_MHz": 74.3}, "Br2": {"Vzz_1e21_V_per_m2": 16.4, "asymmetry": 0.78, "Vzz_axis": "towards a neighbouring V", "isotope": "79Br", "quadrupole_coupling_size_MHz": 122, "highest_NQR_line_MHz": 66.9}, "Br3": {"Vzz_1e21_V_per_m2": 16.7, "asymmetry": 0.93, "Vzz_axis": "towards a neighbouring V", "isotope": "79Br", "quadrupole_coupling_size_MHz": 125, "highest_NQR_line_MHz": 70.7}}}, "structure": {"cell": {"a": 6.708, "b": 11.632, "c": 8.132, "beta": 90.25}, "sites": [["Cs", "2a", 0, 0, 0], ["Mg", "2b", 0, 0.3331, 0.5], ["V", "2b", 0, 0.6675, 0.5], ["Br", "4c", 0.1295, 0.5052, 0.6852], ["Br", "4c", 0.1735, 0.8137, 0.683], ["Br", "4c", 0.1894, 0.1787, 0.6822]], "relaxed_in": "r²SCAN+U+rVV10 (U = 1 eV on V)", "starting_structure": "a calculated one from the Alexandria database"}, "ground_state": {"method": "r²SCAN+U+rVV10", "program": "dft", "energy_above_hull_meV_per_atom": 54, "magnetic_order": "ferromagnetic", "kind_of_order_is_decided_in_this_method": false}, "notes_on_the_results": {"notes": ["By Löwdin's projections, Br1's p orbital along the axis of Vzz holds 1.73 electrons, and the two across it 1.90 each on average; Br2's p orbital along the axis of Vzz holds 1.73 electrons, and the two across it 1.89 each on average; Br3's p orbital along the axis of Vzz holds 1.74 electrons, and the two across it 1.90 each on average. These counts move charge from anions to cations, so they compare only between sites with like neighbours, and to about 0.03 electron. In our tests an imbalance of under 0.2 electron followed the gradient poorly.", "Where the asymmetry is near 1, Vzz's sign and axis say little.", "The remaining notes are on the crystal's structure and ground state.", "The crystal's relaxation began in space group P312 with 9 atoms in the primitive cell, and didn't keep that symmetry.", "The magnetic order is undecided, since the lowest states are too close to rank with confidence.", "The gap depends on the order: in r²SCAN+U+rVV10 and on the same k-points, another state, with opposed spins and no net moment, has a gap that is 0.12 eV wider.", "The electrons with a U may settle in several states, and this is the lowest that a search found in this cell."]}, "run_times": {"this_property": ["r²SCAN+U+rVV10 single point with electric field gradients (9 atoms, 144 k-points, spin-polarised): 34 s on 16 vCPUs (Intel Xeon).", "r²SCAN+U+rVV10 single point (9 atoms, 144 k-points, spin-polarised): 52 s on 16 vCPUs (Intel Xeon).", "Together these used 23 vCPU-minutes."]}}